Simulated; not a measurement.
{"formula": "BaLaMnSe4", "space_group": "Cmcm", "property": "Bader charges", "method": {"name": "r²SCAN+rVV10, with Bader's analysis of the density", "program": "our DFT code", "known_error": "In our tests on over 100 crystals, our DFT code's and VASP's mean charges of an element differed by 0.01 e in the median, and by about 0.3 e at most, in perchlorates, where our DFT code's match a calculation with all the electrons."}, "notes": ["Sites are numbered by element in the order of the structure's list, and are given only where an element's atoms differ by 0.05 e or more.", "A Bader charge is not an oxidation state: in a salt it's usually smaller, and in an alloy it also counts how the atoms share the space.", "Our own script averages the atoms' charges, and gives any maximum of the density on a bond between two like atoms of a non-metal or metalloid to those atoms.", "Electrons between the atoms, as in an electride, count as an atom's unless the density has a maximum there.", "The remaining notes are on the crystal's structure and ground state.", "Without a U, r²SCAN+rVV10 can turn an insulating sulfide or selenide with moments into a metal, as r²SCAN did GaV₄S₈ in our tests, though most such metals had no gap in HSE06 either.", "r²SCAN+rVV10 can give a metal moments that are too large, or that the real one lacks, and can choose the wrong order."], "structure": {"cell": {"a": 6.85, "b": 15.811, "c": 6.919}, "sites": [["Ba", "4c", 0, 0.1076, 0.25], ["La", "4c", 0, 0.3828, 0.25], ["Mn", "4c", 0, 0.752, 0.25], ["Se", "4c", 0, 0.571, 0.25], ["Se", "4c", 0, 0.9118, 0.25], ["Se", "8d", 0.25, 0.25, 0]], "relaxed_in": "r²SCAN+rVV10", "starting_structure": "a calculated one from the Alexandria database"}, "values": {"mean_charges_e": {"Ba": 1.44, "La": 1.9, "Mn": 1.18, "Se": -1.13}, "charges_of_unlike_sites_e": {"Se1": -1.25, "Se2": -1.15, "Se3": -1.06}, "mean_basin_volumes_Å3": {"Ba": 26.1, "La": 23.7, "Mn": 10.3, "Se": 31.8}}, "ground_state": {"method": "r²SCAN+rVV10", "program": "our DFT code", "energy_above_hull_meV_per_atom": 112, "magnetic_order": "ferromagnetic"}, "run_times": {"this_property": ["Our DFT code, r²SCAN+rVV10 single point with Bader charges (14 atoms, 300 k-points, spin-polarised): 78 s on 16 vCPUs (AMD EPYC)."]}}